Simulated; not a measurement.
{"material": "amorphous SiO₂/largely crystalline HfO₂ with an oxide layer of 75% Ce and 25% V", "family": "dipole layers between amorphous silica and largely crystalline hafnia", "design": {"dopant": "V", "codopant": "Ce", "share": 75}, "added_cations_1e14_per_cm2": {"Ce": 5.44, "V": 1.81}, "method": "Learned potentials made this structure. NEP89 quenched the two films, and PET-MAD relaxed them, and then, with every mass set to 25 u, melted the middle of the stack at 5000 K, held it at 3200 K for 4.5 ps, cooled it to 1400 K in 9 ps and then to 100 K, and relaxed it. r²SCAN at 500 eV (PAW, Γ point, dipole correction) then relaxed it for up to 12 steps, towards 0.12 eV/Å. Atoms tagged 0 stayed where the potentials put them, and those tagged 2 moved as one body. The undoped stacks' and crystalline oxides' values were calculated beforehand in the DFT code, with the same PAW files. A threshold shift is the vacuum step of a blank, which is the same stack with a layer of HfO₂, less this stack's.", "check_against_measurements": "This method missed its check: for six elements, differences between mean shifts were 0.32 V off, where 0.25 was allowed and predicting no change gives 0.44. That supports a large change's direction, and not its size. The other quantities are unchecked. No measured shift was compared for Ce. No measured shift was compared for V.", "limits": "There is no silicon channel, gate metal or fixed charge, and the layer was put at the interface by hand. The potentials have no explicit long-range electrostatics. PET-MAD's energies favour large dipoles more than r²SCAN's do, so it probably exaggerates differences between layers. The slab's free faces can set its gap. The melt's height is fixed by an assumed volume for each oxide, which the added thickness mostly repeats.", "note": "This is one small glass. Its step scatters from glass to glass by 0.6 to 1.2 V, depending on the layer, so only the mean of many is a prediction. A state's shares are as the DFT code divides it among the atoms, and another division would give other shares.", "zero_of_the_shifts": "The blank only adds HfO₂ to HfO₂, which should shift nothing, yet its vacuum step lies 0.26 ± 0.05 V from that of the stack with no layer, for an unknown cause. So the zero of these shifts is unsure by about that much, and those from the blank were mostly more negative than the measured ones.", "threshold_shift_of_all_cells_V": {"mean": -0.461, "standard_error": 0.061, "cells": 122, "mean_from_the_stack_with_no_layer": -0.198}, "r2SCAN": {"vacuum_step_hafnia_less_silica_eV": -1.105, "slab_gap_eV": 1.465, "highest_filled_state_shares": {"O": 0.96, "Si": 0.0, "Hf": 0.04, "Ce": 0.0, "V": 0.0}, "lowest_empty_state_shares": {"O": 0.04, "Si": 0.0, "Hf": 0.0, "Ce": 0.95, "V": 0.0}, "threshold_shift_V": -0.899, "largest_force_left_eV_per_angstrom": 0.104, "dopants": {"Ce": {"effective_coordination_number": 5.04, "oxygen_bond_angstrom": 2.214, "share_of_its_oxygens_on_Si": 0.33, "share_of_its_oxygens_on_Hf": 0.67}, "V": {"effective_coordination_number": 3.94, "oxygen_bond_angstrom": 1.751, "share_of_its_oxygens_on_Si": 0.0, "share_of_its_oxygens_on_Hf": 0.89}}, "Si_O_Si_bridges": 43, "oxygens_on_one_Si": 10, "O_O_bonds": 0}, "structure_from_the_learned_potentials": {"cell_angstrom": [10.5, 10.5, 30.0], "elements": "O O Si O Si Si Si O O O O Si O O O O O O O Si O Si O Si O Si Si O O Si O Si O O O O O Si O O Si O Si Si O O Si O O O O Si Si O O O Si O Si O O O O O O O O Si O Si Si O Hf O O Hf O Hf O O Hf O Hf O O O O O Hf Hf O O Hf O O O O Hf O O Hf O O O O O O O Hf Hf O O O O Hf O Hf O Hf Hf O O Hf Hf Hf O O Hf O O Hf O Hf O O O O Hf O Hf O O O O O O O Ce O O Ce O Ce O O V O O V Ce Ce O O O Ce O O O O", "tags": "0111000110110110100101010110110110111100010001011111101100011000100111012211111112222121122112112121121111221221212222211222112122222111221121211111111111111111111111111", "positions_angstrom": [[1.367, 3.552, 9.141], [4.494, 6.207, 12.693], [6.774, 5.058, 9.654], [2.463, 2.236, 13.951], [2.68, 0.043, 7.346], [1.785, 3.06, 7.644], [7.221, 2.867, 6.029], [6.263, 0.932, 14.136], [8.938, 9.638, 11.093], [1.906, 1.447, 7.578], [6.534, 0.296, 11.488], [7.31, 7.753, 13.703], [5.672, 4.278, 8.733], [2.936, 0.068, 12.706], [6.321, 8.019, 12.411], [3.459, 10.0, 8.692], [0.422, 0.797, 13.366], [0.466, 3.497, 6.719], [2.461, 7.602, 8.671], [0.826, 2.19, 14.185], [6.526, 1.433, 5.628], [9.664, 6.577, 12.472], [8.234, 2.994, 7.382], [7.753, 0.02, 10.441], [9.153, 5.465, 6.652], [5.196, 7.126, 11.588], [8.47, 2.786, 11.035], [6.089, 9.77, 6.862], [7.66, 2.438, 12.503], [6.273, 1.434, 12.634], [8.081, 5.749, 8.97], [10.287, 8.802, 10.828], [1.378, 9.16, 14.476], [5.876, 3.805, 6.242], [10.077, 3.074, 11.046], [1.64, 4.653, 11.615], [6.001, 6.164, 10.537], [1.176, 3.352, 10.752], [10.291, 7.312, 7.965], [7.688, 7.738, 7.44], [4.943, 3.433, 7.553], [9.98, 7.2, 10.981], [8.811, 6.591, 7.772], [9.366, 3.856, 6.499], [3.839, 0.305, 6.198], [4.083, 8.089, 10.795], [5.399, 0.698, 6.594], [2.2, 2.178, 11.302], [8.874, 7.776, 13.235], [0.836, 10.148, 16.819], [1.534, 2.493, 17.331], [1.407, 4.929, 13.225], [2.007, 9.396, 15.976], [5.242, 8.067, 8.652], [7.48, 3.911, 10.514], [10.372, 2.002, 15.486], [3.756, 8.474, 9.223], [8.5, 3.417, 5.11], [6.584, 8.789, 8.03], [4.736, 2.044, 12.351], [9.549, 8.061, 16.062], [1.533, 9.385, 7.049], [3.312, 3.668, 7.342], [7.314, 9.8, 9.078], [6.257, 3.855, 15.188], [0.505, 9.265, 9.442], [5.182, 1.82, 7.785], [1.454, 10.025, 13.109], [0.88, 9.118, 11.954], [3.156, 1.689, 12.551], [1.046, 8.33, 8.228], [8.351, 1.474, 10.102], [8.432, 9.705, 23.356], [4.934, 0.64, 24.883], [2.241, 7.946, 16.701], [1.636, 5.615, 19.712], [3.276, 6.976, 19.312], [3.04, 8.387, 20.759], [8.465, 1.77, 20.942], [6.247, 6.791, 19.561], [10.163, 3.043, 20.651], [10.18, 5.573, 23.074], [1.428, 4.454, 23.36], [3.182, 0.317, 23.071], [3.18, 5.564, 23.065], [4.547, 7.843, 15.362], [10.182, 0.322, 23.063], [9.904, 4.811, 15.978], [10.254, 8.196, 20.694], [6.682, 7.04, 24.456], [1.43, 0.639, 24.884], [0.018, 4.301, 19.015], [6.233, 3.077, 17.22], [1.427, 3.081, 24.834], [5.03, 1.486, 20.763], [8.139, 3.033, 16.694], [4.927, 3.082, 24.838], [4.143, 7.452, 17.469], [3.18, 3.038, 22.878], [2.61, 5.024, 14.258], [6.668, 2.912, 20.701], [8.429, 5.893, 24.89], [3.469, 1.855, 18.803], [1.43, 1.873, 20.616], [5.172, 9.137, 17.598], [8.499, 9.482, 21.23], [10.18, 8.296, 22.877], [6.681, 8.294, 22.873], [5.065, 0.398, 18.823], [10.182, 7.043, 24.462], [4.931, 5.891, 24.879], [1.407, 9.547, 21.186], [10.182, 3.046, 22.876], [6.783, 1.785, 18.931], [3.182, 7.038, 24.453], [3.181, 8.29, 22.869], [10.183, 1.789, 24.458], [6.683, 0.321, 23.066], [6.682, 1.787, 24.461], [3.431, 2.731, 20.787], [8.396, 0.093, 17.263], [8.432, 0.639, 24.884], [1.431, 9.704, 23.355], [3.182, 1.787, 24.462], [6.804, 8.319, 20.786], [4.972, 4.037, 21.292], [8.431, 8.334, 24.829], [10.064, 3.198, 17.247], [4.93, 8.332, 24.827], [8.433, 3.081, 24.831], [4.931, 4.449, 23.359], [6.682, 5.569, 23.068], [8.432, 4.456, 23.361], [0.322, 7.08, 18.967], [2.015, 5.144, 17.476], [7.273, 8.983, 14.762], [1.433, 8.333, 24.828], [4.932, 9.703, 23.355], [4.922, 9.02, 21.253], [8.444, 0.379, 19.43], [1.433, 5.892, 24.885], [6.725, 9.796, 19.467], [6.676, 3.042, 22.88], [8.322, 4.339, 21.0], [9.887, 1.846, 18.845], [5.507, 1.189, 16.962], [8.498, 6.982, 20.64], [0.171, 6.631, 16.887], [3.244, 9.788, 19.24], [1.455, 7.02, 21.16], [5.342, 9.946, 15.492], [10.118, 9.702, 19.305], [9.282, 10.092, 15.624], [4.127, 3.448, 16.708], [0.378, 3.656, 13.632], [2.831, 3.577, 17.725], [8.786, 5.23, 12.59], [1.306, 4.32, 21.268], [7.626, 5.719, 19.52], [8.18, 4.29, 14.491], [4.686, 5.644, 14.766], [0.537, 6.301, 13.31], [6.982, 6.3, 14.38], [3.16, 4.198, 19.404], [1.439, 0.516, 18.918], [6.621, 4.215, 19.02], [3.259, 10.366, 15.845], [5.021, 5.821, 16.906], [8.418, 5.978, 18.145]]}, "structure_after_r2SCAN": {"cell_angstrom": [10.5, 10.5, 30.0], "elements": "O O Si O Si Si Si O O O O Si O O O O O O O Si O Si O Si O Si Si O O Si O Si O O O O O Si O O Si O Si Si O O Si O O O O Si Si O O O Si O Si O O O O O O O O Si O Si Si O Hf O O Hf O Hf O O Hf O Hf O O O O O Hf Hf O O Hf O O O O Hf O O Hf O O O O O O O Hf Hf O O O O Hf O Hf O Hf Hf O O Hf Hf Hf O O Hf O O Hf O Hf O O O O Hf O Hf O O O O O O O Ce O O Ce O Ce O O V O O V Ce Ce O O O Ce O O O O", "tags": "0111000110110110100101010110110110111100010001011111101100011000100111012211111112222121122112112121121111221221212222211222112122222111221121211111111111111111111111111", "positions_angstrom": [[1.367, 3.552, 9.141], [4.432, 6.124, 12.604], [6.765, 5.075, 9.648], [2.43, 2.307, 13.936], [2.68, 0.043, 7.346], [1.785, 3.06, 7.644], [7.221, 2.867, 6.029], [6.352, 0.933, 14.112], [8.945, 9.713, 11.096], [1.906, 1.447, 7.578], [6.522, 0.329, 11.457], [7.218, 7.763, 13.7], [5.672, 4.278, 8.733], [2.924, 0.125, 12.711], [6.199, 8.027, 12.441], [3.459, 10.0, 8.692], [0.404, 0.886, 13.243], [0.466, 3.497, 6.719], [2.461, 7.602, 8.671], [0.782, 2.248, 14.115], [6.526, 1.433, 5.628], [9.558, 6.628, 12.424], [8.234, 2.994, 7.382], [7.747, 0.058, 10.418], [9.153, 5.465, 6.652], [5.144, 7.106, 11.566], [8.465, 2.808, 11.004], [6.089, 9.77, 6.862], [7.67, 2.453, 12.472], [6.286, 1.455, 12.619], [8.081, 5.749, 8.97], [10.268, 8.84, 10.819], [1.284, 9.246, 14.43], [5.876, 3.805, 6.242], [10.068, 3.094, 11.021], [1.587, 4.725, 11.584], [6.006, 6.2, 10.514], [1.166, 3.394, 10.745], [10.291, 7.312, 7.965], [7.688, 7.738, 7.44], [4.943, 3.433, 7.553], [9.914, 7.25, 10.948], [8.811, 6.591, 7.772], [9.366, 3.856, 6.499], [3.839, 0.305, 6.198], [4.055, 8.1, 10.793], [5.399, 0.698, 6.594], [2.218, 2.248, 11.298], [8.76, 7.825, 13.179], [0.663, 10.209, 16.756], [1.464, 2.546, 17.241], [1.313, 5.0, 13.186], [1.862, 9.474, 15.946], [5.242, 8.067, 8.652], [7.454, 3.923, 10.51], [10.31, 2.041, 15.394], [3.756, 8.474, 9.223], [8.5, 3.417, 5.11], [6.584, 8.789, 8.03], [4.743, 2.071, 12.385], [9.504, 8.108, 15.92], [1.533, 9.385, 7.049], [3.312, 3.668, 7.342], [7.314, 9.8, 9.078], [6.178, 3.89, 15.113], [0.505, 9.265, 9.442], [5.182, 1.82, 7.785], [1.42, 10.095, 13.061], [0.881, 9.14, 11.929], [3.15, 1.749, 12.553], [1.046, 8.33, 8.228], [8.332, 1.51, 10.054], [8.345, 9.779, 23.238], [4.847, 0.715, 24.765], [2.099, 8.019, 16.655], [1.548, 5.688, 19.613], [3.178, 7.033, 19.215], [2.952, 8.457, 20.648], [8.381, 1.842, 20.841], [6.14, 6.818, 19.496], [10.076, 3.118, 20.539], [10.092, 5.647, 22.956], [1.34, 4.528, 23.242], [3.095, 0.391, 22.953], [3.093, 5.638, 22.947], [4.383, 7.881, 15.27], [10.095, 0.396, 22.945], [9.786, 4.851, 15.884], [10.16, 8.261, 20.59], [6.594, 7.114, 24.338], [1.342, 0.713, 24.766], [-0.081, 4.367, 18.887], [6.173, 3.078, 17.132], [1.34, 3.155, 24.716], [4.951, 1.536, 20.659], [8.072, 3.03, 16.57], [4.839, 3.157, 24.72], [4.022, 7.521, 17.382], [3.092, 3.113, 22.76], [2.477, 5.117, 14.257], [6.585, 2.973, 20.596], [8.341, 5.967, 24.772], [3.402, 1.927, 18.697], [1.345, 1.958, 20.509], [5.103, 9.167, 17.495], [8.409, 9.543, 21.115], [10.093, 8.37, 22.759], [6.593, 8.368, 22.755], [4.98, 0.424, 18.728], [10.094, 7.117, 24.344], [4.844, 5.965, 24.761], [1.328, 9.628, 21.052], [10.095, 3.12, 22.758], [6.695, 1.823, 18.836], [3.094, 7.112, 24.335], [3.094, 8.364, 22.751], [10.095, 1.863, 24.34], [6.595, 0.396, 22.948], [6.594, 1.861, 24.343], [3.362, 2.786, 20.689], [8.272, 0.138, 17.184], [8.345, 0.713, 24.766], [1.344, 9.778, 23.237], [3.094, 1.862, 24.344], [6.711, 8.369, 20.676], [4.89, 4.1, 21.164], [8.343, 8.409, 24.711], [9.997, 3.224, 17.156], [4.843, 8.406, 24.709], [8.346, 3.155, 24.714], [4.843, 4.524, 23.241], [6.594, 5.643, 22.95], [8.344, 4.53, 23.243], [0.211, 7.135, 18.871], [1.931, 5.196, 17.368], [7.15, 8.966, 14.779], [1.346, 8.407, 24.71], [4.845, 9.778, 23.237], [4.834, 9.092, 21.116], [8.352, 0.433, 19.344], [1.346, 5.966, 24.767], [6.646, 9.832, 19.348], [6.589, 3.116, 22.762], [8.23, 4.423, 20.875], [9.796, 1.898, 18.74], [5.416, 1.215, 16.866], [8.418, 7.047, 20.509], [0.083, 6.665, 16.802], [3.154, 9.84, 19.113], [1.362, 7.094, 21.059], [5.196, 9.982, 15.401], [10.032, 9.769, 19.208], [9.133, 10.131, 15.538], [4.077, 3.508, 16.637], [0.313, 3.704, 13.565], [2.769, 3.619, 17.645], [8.687, 5.279, 12.527], [1.192, 4.405, 21.153], [7.543, 5.776, 19.412], [8.1, 4.331, 14.44], [4.584, 5.676, 14.718], [0.418, 6.355, 13.276], [6.923, 6.308, 14.374], [3.061, 4.261, 19.31], [1.348, 0.575, 18.834], [6.566, 4.253, 18.888], [3.122, 10.44, 15.886], [4.898, 5.893, 16.85], [8.31, 6.063, 18.022]]}, "run_times": ["melt and quench of 2 cells with the learned potential PET-MAD, 64 runs (169 atoms): 2,076 to 7,426 s each on 4 vCPUs (AMD EPYC, Intel Xeon).", "r²SCAN relaxation, 126 runs (169 atoms): 527 to 4,284 s each on 16 vCPUs (AMD EPYC, Intel Xeon).", "HSE06 single point, 4 runs (169 atoms): 1,064 to 1,341 s each on 16 vCPUs (AMD EPYC, Intel Xeon).", "r²SCAN relaxation, with no result as it passed its time limit: 21,604 s on 16 vCPUs (Intel Xeon)."]}